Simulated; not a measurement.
{"formula": "C22H30MnN12O8", "space_group": "P-1", "property": "electric field gradients and quadrupole couplings", "method": {"name": "r²SCAN+rVV10", "program": "dft", "known_error": "In our tests on 74 crystals, none a known magnet or with a U, 83 quadrupole couplings lay typically 10% from the measured ones, but small ones can be far off, and in four salts with nearly degenerate d orbitals Fe's Mössbauer splittings were mostly 1.6 to 3 times too large."}, "notes": ["The gradients are for atoms at rest. Vzz is the tensor's principal value of largest size. A coupling is the size of eQVzz/h, for the isotope's tabulated quadrupole moment Q (Stone, IAEA, INDC(NDS)-0833, 2021). A site's number counts its element's sites in the structure's order.", "The gradients are those of the magnetic state, whose order, uneven filling of the orbitals or slight distortion can give a site a gradient or an asymmetry that the structure's symmetry forbids. Where it makes a site's atoms differ, the largest is given. An NQR line leaves out the hyperfine field of that order, which would split it.", "Our tests had no ²H, and no ¹⁴N in a molecule. Where water or a CH₃, NH₃ or NH₄ group turns, a measured coupling is an average, and can be far smaller.", "The remaining notes are on the crystal's structure and ground state.", "Without a U, the gap in r²SCAN+rVV10 of a compound with moments on an open d shell can be several times too narrow.", "r²SCAN+rVV10 can choose the wrong magnetic order, or give one to a crystal that really has none."], "caution": "Some of these results are doubtful; see the notes after them.", "values": {"sites": {"Mn": {"Vzz_1e21_V_per_m2": 2.8, "asymmetry": 0.75, "Vzz_axis": "at 72° to its shortest bond (to O)", "isotope": "55Mn", "quadrupole_coupling_size_MHz": 22.4, "highest_NQR_line_MHz": 6.17}, "C1": {"Vzz_1e21_V_per_m2": 3.8, "asymmetry": 0.13}, "C2": {"Vzz_1e21_V_per_m2": 3.03, "asymmetry": 0.75}, "C3": {"Vzz_1e21_V_per_m2": 2.86, "asymmetry": 0.9}, "C4": {"Vzz_1e21_V_per_m2": 3.24, "asymmetry": 0.04}, "C5": {"Vzz_1e21_V_per_m2": 3.04, "asymmetry": 0.77}, "C6": {"Vzz_1e21_V_per_m2": 3.93, "asymmetry": 0.08}, "C7": {"Vzz_1e21_V_per_m2": 3.88, "asymmetry": 0.07}, "C8": {"Vzz_1e21_V_per_m2": -1.88, "asymmetry": 0.85}, "C9": {"Vzz_1e21_V_per_m2": 0.84, "asymmetry": 0.92}, "C10": {"Vzz_1e21_V_per_m2": 3.04, "asymmetry": 0.04}, "C11": {"Vzz_1e21_V_per_m2": -1.94, "asymmetry": 0.29}, "O1": {"Vzz_1e21_V_per_m2": -13.2, "asymmetry": 0.72, "isotope": "17O", "quadrupole_coupling_size_MHz": 8.19, "highest_NQR_line_MHz": 2.27}, "O2": {"Vzz_1e21_V_per_m2": -13.8, "asymmetry": 0.41, "isotope": "17O", "quadrupole_coupling_size_MHz": 8.52, "highest_NQR_line_MHz": 2.48}, "O3": {"Vzz_1e21_V_per_m2": -12.6, "asymmetry": 0.72, "isotope": "17O", "quadrupole_coupling_size_MHz": 7.81, "highest_NQR_line_MHz": 2.16}, "O4": {"Vzz_1e21_V_per_m2": -13.6, "asymmetry": 0.42, "isotope": "17O", "quadrupole_coupling_size_MHz": 8.43, "highest_NQR_line_MHz": 2.45}, "N1": {"Vzz_1e21_V_per_m2": -7.8, "asymmetry": 0.23, "isotope": "14N", "quadrupole_coupling_size_MHz": 3.85, "highest_NQR_line_MHz": 3.11}, "N2": {"Vzz_1e21_V_per_m2": -7.64, "asymmetry": 0.12, "isotope": "14N", "quadrupole_coupling_size_MHz": 3.78, "highest_NQR_line_MHz": 2.95}, "N3": {"Vzz_1e21_V_per_m2": -6.96, "asymmetry": 0.89, "isotope": "14N", "quadrupole_coupling_size_MHz": 3.44, "highest_NQR_line_MHz": 3.34}, "N4": {"Vzz_1e21_V_per_m2": -7.98, "asymmetry": 0.44, "isotope": "14N", "quadrupole_coupling_size_MHz": 3.94, "highest_NQR_line_MHz": 3.39}, "N5": {"Vzz_1e21_V_per_m2": -7.89, "asymmetry": 0.83, "isotope": "14N", "quadrupole_coupling_size_MHz": 3.9, "highest_NQR_line_MHz": 3.73}, "N6": {"Vzz_1e21_V_per_m2": -8.43, "asymmetry": 0.07, "isotope": "14N", "quadrupole_coupling_size_MHz": 4.16, "highest_NQR_line_MHz": 3.2}, "H1": {"Vzz_1e21_V_per_m2": 3.47, "asymmetry": 0.12, "isotope": "2H", "quadrupole_coupling_size_MHz": 0.24, "highest_NQR_line_MHz": 0.187}, "H2": {"Vzz_1e21_V_per_m2": 2.81, "asymmetry": 0.07, "isotope": "2H", "quadrupole_coupling_size_MHz": 0.194, "highest_NQR_line_MHz": 0.149}, "H3": {"Vzz_1e21_V_per_m2": 2.77, "asymmetry": 0.08, "isotope": "2H", "quadrupole_coupling_size_MHz": 0.191, "highest_NQR_line_MHz": 0.147}, "H4": {"Vzz_1e21_V_per_m2": 2.81, "asymmetry": 0.08, "isotope": "2H", "quadrupole_coupling_size_MHz": 0.194, "highest_NQR_line_MHz": 0.15}, "H5": {"Vzz_1e21_V_per_m2": 2.74, "asymmetry": 0.08, "isotope": "2H", "quadrupole_coupling_size_MHz": 0.189, "highest_NQR_line_MHz": 0.146}, "H6": {"Vzz_1e21_V_per_m2": 2.94, "asymmetry": 0.17, "isotope": "2H", "quadrupole_coupling_size_MHz": 0.203, "highest_NQR_line_MHz": 0.161}, "H7": {"Vzz_1e21_V_per_m2": 2.9, "asymmetry": 0.07, "isotope": "2H", "quadrupole_coupling_size_MHz": 0.2, "highest_NQR_line_MHz": 0.154}, "H8": {"Vzz_1e21_V_per_m2": 2.72, "asymmetry": 0.08, "isotope": "2H", "quadrupole_coupling_size_MHz": 0.188, "highest_NQR_line_MHz": 0.144}, "H9": {"Vzz_1e21_V_per_m2": 3.08, "asymmetry": 0.14, "isotope": "2H", "quadrupole_coupling_size_MHz": 0.213, "highest_NQR_line_MHz": 0.167}, "H10": {"Vzz_1e21_V_per_m2": 2.93, "asymmetry": 0.15, "isotope": "2H", "quadrupole_coupling_size_MHz": 0.202, "highest_NQR_line_MHz": 0.16}, "H11": {"Vzz_1e21_V_per_m2": 2.76, "asymmetry": 0.08, "isotope": "2H", "quadrupole_coupling_size_MHz": 0.191, "highest_NQR_line_MHz": 0.147}, "H12": {"Vzz_1e21_V_per_m2": 2.74, "asymmetry": 0.08, "isotope": "2H", "quadrupole_coupling_size_MHz": 0.189, "highest_NQR_line_MHz": 0.146}, "H13": {"Vzz_1e21_V_per_m2": 2.82, "asymmetry": 0.07, "isotope": "2H", "quadrupole_coupling_size_MHz": 0.195, "highest_NQR_line_MHz": 0.15}, "H14": {"Vzz_1e21_V_per_m2": 2.87, "asymmetry": 0.04, "isotope": "2H", "quadrupole_coupling_size_MHz": 0.198, "highest_NQR_line_MHz": 0.151}, "H15": {"Vzz_1e21_V_per_m2": 2.85, "asymmetry": 0.05, "isotope": "2H", "quadrupole_coupling_size_MHz": 0.197, "highest_NQR_line_MHz": 0.15}}}, "structure": {"cell": {"a": 8.341, "b": 8.873, "c": 9.618, "alpha": 83.92, "beta": 85.41, "gamma": 68.37}, "sites": [["Mn", "1a", 0, 0, 0], ["C", "2i", 0.0587, 0.3573, 0.6355], ["C", "2i", 0.1435, 0.628, 0.9563], ["C", "2i", 0.1903, 0.1997, 0.4332], ["C", "2i", 0.2304, 0.4618, 0.9793], ["C", "2i", 0.287, 0.6805, 0.1287], ["C", "2i", 0.3352, 0.735, 0.4911], ["C", "2i", 0.3508, 0.4049, 0.0824], ["C", "2i", 0.3573, 0.3133, 0.5702], ["C", "2i", 0.3485, 0.1294, 0.3549], ["C", "2i", 0.3797, 0.5161, 0.1587], ["C", "2i", 0.5027, 0.8478, 0.6157], ["O", "2i", 0.031, 0.9898, 0.7709], ["O", "2i", 0.0514, 0.1872, 0.414], ["O", "2i", 0.2162, 0.0774, 0.0069], ["O", "2i", 0.3555, 0.3937, 0.666], ["N", "2i", 0.1701, 0.7362, 0.0297], ["N", "2i", 0.207, 0.2888, 0.5393], ["N", "2i", 0.3747, 0.9287, 0.7029], ["N", "2i", 0.3894, 0.0328, 0.2474], ["N", "2i", 0.4457, 1, 0.7851], ["N", "2i", 0.4965, 0.7555, 0.5135], ["H", "2i", 0.0137, 0.0681, 0.2879], ["H", "2i", 0.0539, 0.6487, 0.4094], ["H", "2i", 0.0425, 0.4821, 0.6501], ["H", "2i", 0.0485, 0.6778, 0.8766], ["H", "2i", 0.0796, 0.2856, 0.7365], ["H", "2i", 0.1532, 0.9647, 0.738], ["H", "2i", 0.2067, 0.379, 0.9162], ["H", "2i", 0.2422, 0.8476, 0.4443], ["H", "2i", 0.2749, 0.053, 0.0964], ["H", "2i", 0.308, 0.0569, 0.9313], ["H", "2i", 0.3073, 0.7717, 0.1845], ["H", "2i", 0.2814, 0.7011, 0.591], ["H", "2i", 0.3635, 0.6387, 0.4218], ["H", "2i", 0.4243, 0.2759, 0.0997], ["H", "2i", 0.4768, 0.4788, 0.2365]], "relaxed_in": "r²SCAN+rVV10", "starting_structure": "a measured one from the Crystallography Open Database"}, "ground_state": {"method": "r²SCAN+rVV10", "program": "dft", "energy_above_hull_meV_per_atom": 190, "magnetic_order": "ferromagnetic", "kind_of_order_is_decided_in_this_method": false}, "notes_on_the_results": {"notes": ["By Löwdin's projections, Mn's d orbitals hold 5.22 electrons, and dxy + dx²−y² − (dxz + dyz)/2 − dz² is +0.03, with z along the axis of Vzz. These counts move charge from anions to cations, so they compare only between sites with like neighbours, and to about 0.03 electron. A positive imbalance makes Vzz more positive, but uneven p orbitals, which aren't counted, often outweigh it.", "Where the asymmetry is near 1, Vzz's sign and axis say little.", "The remaining notes are on the crystal's structure and ground state.", "Its volume ends 8% smaller and its cell's c ends 6% shorter than in the measured structure from which it began. The calculation leaves out thermal and zero-point expansion.", "The magnetic order is undecided, since the lowest states are too close to rank with confidence. The spins lie 8.3 Å or more apart and hardly couple, so they would be paramagnetic at all but the lowest temperatures."]}, "run_times": {"this_property": ["r²SCAN+rVV10 single point with electric field gradients (73 atoms, 64 k-points, spin-polarised): 2.5 min on 16 vCPUs (Intel Xeon).", "r²SCAN+rVV10 single point (73 atoms, 64 k-points, spin-polarised): 1.9 min on 16 vCPUs (AMD EPYC).", "Together these used 69 vCPU-minutes."]}}